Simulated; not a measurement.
{"formula": "LiCaAlF6", "space_group": "P-31c", "property": "relaxed structure and ground state", "method": {"name": "rev-vdW-DF2", "program": "VASP 6.6.1", "in_general": "The crystal is relaxed with density functional theory in VASP, a plane-wave PAW code, using rev-vdW-DF2, a nonlocal van der Waals functional, with spin. DFT starts from a learned potential's guess (PET-MAD or PET-OMat) where that lies near the starting structure, and from the starting structure too where the guess goes far. A few collinear magnetic orders are tried wherever a moment survives, and the relaxation keeps the starting symmetry unless such an order lowers it. All this is at 0 K, for perfectly ordered crystals, without zero-point energy, spin–orbit coupling or a Hubbard U. VASP gives the energies, forces and stresses, and our own optimiser moves the atoms and the cell, with the stress corrected for the finite cutoff."}, "values": {"volume_Å3_per_atom": 11.75, "density_g_per_cm3": 2.95, "formation_energy_eV_per_atom": -3.717, "band_gap_eV": 7.76, "least_direct_gap_eV": 7.8, "magnetic_order": "none"}, "structure": {"cell": {"a": 5.031, "c": 9.648}, "sites": [["Li", "2c", "1/3", "2/3", 0.25], ["Ca", "2b", 0, 0, 0], ["Al", "2d", "2/3", "1/3", 0.25], ["F", "12i", 0.0283, 0.375, 0.6424]], "relaxed_in": "rev-vdW-DF2", "starting_structure": "a measured one from the Crystallography Open Database", "before_relaxation": {"space_group": "P-31c", "cell": {"a": 5.007, "c": 9.642}, "sites": [["Li", "2c", "1/3", "2/3", 0.25], ["Ca", "2b", 0, 0, 0], ["Al", "2d", "2/3", "1/3", 0.25], ["F", "12i", 0.0311, 0.3769, 0.6434]]}}, "measured": ["Measured at an unlisted temperature: a = 5.007 Å and c = 9.642 Å (Crystallography Reports 38, 446, 1993; COD 9012618). The relaxed volume is 1.0% larger. In the measured cell, the relaxed fractional coordinates put every atom within 0.02 Å of its measured place."], "notes_on_the_results": {"notes": ["Relaxed LiCaAlF₆: space group P-31c, 18 atoms in the primitive cell, 11.75 Å³ per atom, 2.95 g/cm³", "Neighbours: Li has 6 F at 2.01 Å [LiF₆ octahedron, angles 77 to 96°]. Ca has 6 F at 2.28 Å [CaF₆ octahedron]. Al has 6 F at 1.83 Å [AlF₆ octahedron]. F has 1 Al at 1.83 Å, 1 Li at 2.01 Å and 1 Ca at 2.28 Å. The shortest Li–Al distance is 2.90 Å, Li–Ca 3.78 Å and Ca–Al 3.78 Å.", "Formation energy: −3.717 eV per atom, from bcc Li (space group Im-3m), fcc Ca (space group Fm-3m), fcc Al (space group Fm-3m) and F₂ molecules.", "Magnetism: no moments survive from a start with parallel spins.", "Band gap (rev-vdW-DF2): 7.76 eV, indirect, from a point near k = (0.33, 0.04, 0) to Γ. The least direct gap is 7.80 eV, at Γ. Here k is in the reciprocal axes of the conventional cell."]}, "run_times": {"this_calculation": ["VASP, rev-vdW-DF2 single point, 2 runs (18 atoms): 49 s (32 k-points, spin-polarised, light settings) and 54 s (108 k-points) on 32 vCPUs (Intel Xeon).", "The learned potential PET-OMat, finite-difference Hessian to precondition DFT's relaxation (18 atoms): 11 s on 4 vCPUs (AMD EPYC).", "VASP, rev-vdW-DF2 relaxation (18 atoms, 32 k-points, 3 steps): 98 s on 32 vCPUs (AMD EPYC).", "VASP, rev-vdW-DF2 single point with band energies (18 atoms, 48 k-points, bands at 67 k-points): 75 s on 32 vCPUs (Intel Xeon).", "Together these used 2.5 vCPU-hours."]}}